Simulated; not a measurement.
{"formula": "CsKGeSe3", "space_group": "C2/m", "property": "effective masses", "method": {"name": "r²SCAN+rVV10 without spin–orbit coupling or phonons, as the bare bands' conductivity masses, averaged over each edge's carriers at 300 K", "program": "The DFT code and BoltzTraP2 26.3.1", "known_error": "In our tests against HSE06 with spin–orbit coupling, r²SCAN's mean masses were 8% off for the electrons of 12 semiconductors and 13% off for the holes of nine, which were mostly too light."}, "notes": ["A carrier's mass is the harmonic mean over directions.", "The distance to the next band is the least at one k-point, among the states within 0.1 eV of the edge.", "Coordinates of k are in the reciprocal axes of the conventional cell.", "The remaining notes are on the crystal's structure and ground state.", "The gap in r²SCAN+rVV10 is typically 20 to 30% too narrow, by our tests."], "caution": "Some of these results are doubtful; see the notes after them.", "values": {"electron_mass_mₑ": 1.0, "electron_masses_by_direction_mₑ": {"at 20° from [101]": 0.76, "along b": 0.8, "at 2° from [10−1]": 2.3}, "electron_density_of_states_mass_mₑ": 1.0, "effective_density_of_conduction_states_at_300_K_per_cm3": 2.7e+19, "conduction_bottom_at": "zone-boundary point k = (1, 0, −0.5)", "distance_to_the_next_conduction_band_eV": 0.76, "hole_mass_mₑ": 2.4, "hole_masses_by_direction_mₑ": {"along b": 1.1, "at 11° from the normal to the ab plane": 3.5, "at 11° from a": 12}, "hole_density_of_states_mass_mₑ": 4.4, "effective_density_of_valence_states_at_300_K_per_cm3": 2.3e+20, "valence_top_at": "Γ", "distance_to_the_next_valence_band_eV": 0.01}, "structure": {"cell": {"a": 13.976, "b": 7.156, "c": 10.158, "beta": 126.86}, "sites": [["Cs", "4i", 0.1975, 0, 0.824], ["K", "4i", 0.415, 0, 0.6351], ["Ge", "4i", 0.1256, 0, 0.1925], ["Se", "4g", 0, 0.2496, 0], ["Se", "4i", 0.1212, 0, 0.4144], ["Se", "4i", 0.3118, 0, 0.2502]], "relaxed_in": "r²SCAN+rVV10", "starting_structure": "a calculated one from the Open Quantum Materials Database"}, "ground_state": {"method": "r²SCAN+rVV10", "program": "dft", "energy_above_hull_meV_per_atom": 1, "magnetic_order": "none"}, "notes_on_the_results": {"notes": ["HSE06 puts the valence top at zone-boundary point k = (0, 0, 0.5), so the holes' masses may differ from these.", "With spin–orbit coupling the valence top is at the zone-boundary point k = (0, 0, 0.5), so the holes' masses may differ from these."]}, "run_times": {"this_property": ["r²SCAN+rVV10 single point with band energies, 5 runs (12 atoms, 30 k-points): from 15 s (bands at 44 k-points) to 70 s (bands at 320 k-points) on 16 vCPUs (Intel Xeon), summing to 3.1 min.", "BoltzTraP2, band interpolation and Boltzmann transport (12 atoms, 6 bands, 510 irreducible k-points): 7 s on 4 vCPUs (AMD EPYC).", "Together these used 51 vCPU-minutes."]}}